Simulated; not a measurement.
{"formula": "AlBr3", "space_group": "P2_1/c", "property": "relaxed structure and ground state", "method": {"name": "r²SCAN+D4", "program": "dft", "in_general": "The crystal is relaxed with density functional theory in a plane-wave PAW code, using r²SCAN+D4, with spin. That is r²SCAN, a meta-GGA functional, with the D4 correction for dispersion forces. DFT starts from a learned potential's guess (PET-MAD or PET-OMat) where that lies near the starting structure, and from the starting structure too where the guess goes far. A few collinear magnetic orders are tried wherever a moment survives, and the relaxation keeps the starting symmetry unless such an order lowers it. All this is at 0 K, for perfectly ordered crystals, without zero-point energy, spin–orbit coupling or a Hubbard U. D4 adds an attraction between pairs of atoms, whose strength goes by their elements, their numbers of neighbours and their estimated charges, and a term for triples. For many elements the pairs' strength can change abruptly with the number of neighbours, which put steps of up to 40 meV per atom in the energies of their measured crystals as we scaled the cells. Such steps turned up with Be, Na, Mg, K, Ca, Cr, Mn, Fe, Co, Ni, Rb, Sr, Tc, Ru, Pd, In, Sn, Cs, Ba, Eu, Re, Os, Tl and Pb, though seldom with some of them. Smaller ones, of up to about 7 meV per atom, also turned up with some of the other elements, most often Mo and W."}, "values": {"volume_Å3_per_atom": 33.19, "density_g_per_cm3": 3.34, "formation_energy_eV_per_atom": -1.232, "band_gap_eV": 4.69, "least_direct_gap_eV": 4.69, "magnetic_order": "none"}, "structure": {"cell": {"a": 7.501, "b": 6.993, "c": 10.199, "beta": 96.9}, "sites": [["Al", "4e", 0.1994, 0.0938, 0.0501], ["Br", "4e", 0.0791, 0.5704, 0.3501], ["Br", "4e", 0.2507, 0.0986, 0.5072], ["Br", "4e", 0.4075, 0.5862, 0.6687]], "relaxed_in": "r²SCAN+D4", "starting_structure": "a measured one from the Crystallography Open Database", "before_relaxation": {"space_group": "P2_1/c", "cell": {"a": 7.525, "b": 7.095, "c": 10.301, "beta": 96.45}, "sites": [["Al", "4e", 0.1975, 0.0918, 0.0508], ["Br", "4e", 0.0815, 0.5686, 0.3537], ["Br", "4e", 0.2499, 0.1075, 0.5096], ["Br", "4e", 0.4007, 0.5847, 0.6676]]}}, "measured": ["Measured at 293 K: a = 7.525 Å, b = 7.095 Å, c = 10.301 Å and β = 96.45° (Acta Chemica Scandinavica, 1997; COD 1557154). The relaxed volume is 2.8% smaller. In the measured cell, the relaxed fractional coordinates put every atom within 0.07 Å of its measured place."], "notes_on_the_results": {"notes": ["Relaxed AlBr₃: space group P2_1/c, 16 atoms in the primitive cell, 33.19 Å³ per atom, 3.34 g/cm³", "Neighbours: Al has 4 Br (2 at 2.24, 1 at 2.42 and 1 at 2.44 Å) [AlBr₄ tetrahedron, angles 94 to 121°]. Br1 has 2 Al at 2.42 and 2.44 Å (86° apart). Br2 has 1 Al at 2.24 Å. Br3 has 1 Al at 2.24 Å. The shortest Al–Al distance is 3.31 Å.", "The strongest bonds, judged by their lengths, form separate Al₂Br₆ groups, and the shortest contact between those is Al–Br at 3.91 Å.", "Formation energy: −1.232 eV per atom, from fcc Al (space group Fm-3m) and solid Br₂ (space group Cmce).", "Magnetism: no moments survive from a start with parallel spins.", "Band gap (r²SCAN+D4): 4.69 eV, direct, at Γ."]}, "run_times": {"this_calculation": ["r²SCAN+D4 single point (16 atoms, 18 k-points, spin-polarised): 18 s on 4 vCPUs (Intel Xeon).", "r²SCAN+D4 relaxation, 2 runs (16 atoms): 7 s (72 k-points, 2 steps) and 8 s (18 k-points, 8 steps) on 16 vCPUs (Intel Xeon).", "r²SCAN+D4 single point with band energies (16 atoms, 18 k-points, bands at 55 k-points): 6 s on 16 vCPUs (AMD EPYC).", "r²SCAN+D4 single point with band energies (16 atoms, 18 k-points, bands at 5 k-points): 8 s on 4 vCPUs (Intel Xeon).", "Together these used 7.3 vCPU-minutes."]}}